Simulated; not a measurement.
{"formula": "Mn2NiZnN", "space_group": "P4/mmm", "property": "altermagnetism and spin splitting", "method": {"name": "r²SCAN", "program": "dft", "known_error": "Its classing of a given order agreed with a second analysis for all 137 antiferromagnets in our tests, so it is as sure as the calculated order and structure."}, "notes": ["The remaining notes are on the crystal's structure and ground state.", "r²SCAN can give a metal moments that are too large, or that the real one lacks, and can choose the wrong order."], "caution": "The crystal's structure or ground state is in some doubt; see the notes after the results.", "structure": {"cell": {"a": 3.894, "c": 3.827}, "sites": [["Mn", "2e", 0, 0.5, 0.5], ["Ni", "1a", 0, 0, 0], ["Zn", "1c", 0.5, 0.5, 0], ["N", "1b", 0, 0, 0.5]], "relaxed_in": "r²SCAN", "starting_structure": "a calculated one from the Alexandria database"}, "values": {"is_altermagnet": false, "largest_spin_moment_within_a_sphere_μB": 2.99, "best_other_order_less_best_altermagnet_meV_per_magnetic_atom": -48}, "ground_state": {"method": "r²SCAN", "program": "dft", "energy_above_hull_meV_per_atom": 90, "magnetic_order": "antiferromagnetic"}, "notes_on_the_results": {"notes": ["In the calculated order, spins are opposed in half of the Mn–Mn pairs at 2.75 Å and in none at 3.83 Å. The real crystal's pattern can be another.", "It isn't an altermagnet, since a translation takes one spin's atoms to the other's, which makes the two spins' bands the same at every k-point. Of the orders that were searched, the best altermagnet lies 48 meV per Mn higher. That compares the best order of each sort on the structure and k-points of the search's rougher runs, and so leaves out what each gains by relaxing.", "The remaining notes are on the crystal's structure and ground state.", "In its magnetic order, a distortion shifts atoms by up to 0.02 Å, which is averaged out in the structure that is given."]}}